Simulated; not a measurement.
{"step": "Co(CH2CHCH2)(CO)3* → Co(CH2CHCH2)(CO)2* + CO*", "covered_by": "N(CH3)2*, 4 in the cell, or 2.7 a nm²", "face": "CoSi₂(111)", "about": "Part of a network of reactions for the thermal atomic layer deposition of CoSi2 on itself. The slab was cut from the crystal at rev-vdW-DF2's lattice (a = 5.349 Å), and is 10.7 Å thick, with its lowest 50% of atoms held and Si outermost. In rev-vdW-DF2 it had the lowest surface energy of 18 endings of 9 low-index faces that aren't polar, each in its smallest cell, at chemical potentials midway between those of the film's equilibria with its two neighbouring solids. In rev-vdW-DF2's tests of this slab with Cl, CO and an adatom, a finer k-mesh than the energies' moved an energy of adsorption by up to 0.02 eV (1.6%), a wider cell (where the site was the same) by 0.01 eV (1.2%), and more held layers by 0.09 eV (7.5%), where the percentages are of those energies' mean size.", "method": "Plane-wave PAW DFT in our DFT code. rev-vdW-DF2 made the structures and vibrations, from starts that learned potentials proposed, and r²SCAN+rVV10, optB88-vdW and RPBE are single points on those structures. optB88-vdW is close kin to rev-vdW-DF2, so their agreement shows little. RPBE has no dispersion, so it binds large fragments too weakly, to the slab and to each other. A star marks what is adsorbed. Energies are electronic, with no zero-point energy unless they say so. PET-MAD ran with D3 dispersion. The slab is Co48Si96, with its lowest 72 atoms held, in a cell of 1.49 nm² by 30 Å, with a dipole correction. Its k-mesh is 2×2 shifted for structures and 3×3 shifted for energies, which are extrapolated from a Gaussian smearing of 0.2 eV. Each energy had a search for lower electronic states. rev-vdW-DF2's also tested for a magnet, and the other methods have spin only where it found one. In a bond or a structure the slab's atoms are marked (s) and the layer's (l), and z is from the slab's highest atom under the layer alone. Atoms count as bonded within 1.22 times the sum of their covalent radii plus 0.1 Å, and hollows of different stacking aren't told apart. Wavenumbers are with the slab held still, so by the reduced mass the stretch of a bond to one of its atoms is too low, by up to about half where that atom is much the lighter. The layer is held still too, so the stretch of a heavy atom's bond to one of its light atoms can be several times too low. The layer's copies are spectators, and whatever the equation names is added to them. Every structure has that same count, which stay whole on the slab but are arranged anew, and its energy is taken against the layer alone, as its own search arranged it, which needn't be the lowest way. What is added can squeeze the spectators into the rest of a small cell, which can cost more than on a wide face at this coverage. Only a metal atom that is added, bare or in a complex, may bond to spectators, and not if one of its ligands is their like. Any other bond to one counts as another species, and so as another step. Whether such a layer would form, or last at a process's temperature, isn't tested here. Each reactant and product is at its lowest found, in a cell of its own with the whole layer. But Co(CH2CHCH2)(CO)3* was sought by landing the free molecule, so a lower form may lie behind a barrier. A path may pass through such a form, and the values still count from the given one.", "the_layer_alone_in_rev-vdW-DF2": {"copies_by_their_bonds": {"N to 1 Co and 1 Si": 4}}, "search": "The learned potential PET-MAD began 18 scans and 40 guesses with the bonds half made, tried tops in 160 further arrangements of the spectators, and refined the lowest. DFT tried 3 of its lowest paths, and a lower one may exist. Moves between sites, of the spectators too, are taken to be faster than the step.", "known_errors": ["Against 15 barriers of small molecules on Ru, Rh, Ir and NiAl, derived from measurements (three are those of functionals that match molecular beams, one of them RPBE), the mean absolute error was 0.41 eV (46% of the mean size) in rev-vdW-DF2, 0.50 (55%) in r²SCAN+rVV10, 0.35 (39%) in optB88-vdW and 0.16 (18%) in RPBE. On average rev-vdW-DF2 put the 7 from the gas 0.56 eV (77%) too low, the 5 splittings on the surface 0.29 eV (31%) too low and the 3 recombinations 0.28 eV (22%) too high. In rev-vdW-DF2, 29 differences between them of over 0.2 eV (0.87 on average) were 58% off, and 86% had the right sign. So rev-vdW-DF2 missed our pass mark (0.2 eV and 25%, with differences under 50% off and 85% right in sign). RPBE met it. Trends between faces are barely tested. No measured case had a halogen, a precursor or a large ligand, or was on Mo or a silicide.", "In all 26 whole reactions that were checked against tabulated enthalpies (of metal halides, carbonyls and RuO₄), all four methods put the way from the gaseous precursor to the film too far uphill, by a mean 1.6 to 1.9 eV a molecule (47% to 57% of the mean size). Their spread doesn't show this error, and how it's shared among the steps is unknown.", "That check is of clean faces. Among spectators only two values were checked, water's binding among O on Ru and CO's barrier to burning among O on Rh (with 0.44 of a layer, against the measured 0.5), and the mean absolute error was 0.18 eV (20% of the mean size) in rev-vdW-DF2, 0.33 (37%) in r²SCAN+rVV10, 0.18 (21%) in optB88-vdW and 0.27 (30%) in RPBE. These are too few for a pass.", "A lower arrangement may exist. A fragment that is no step's reactant has seldom had such a start.", "Of 161 random states and tops on covered faces, a search twice as long from another seed found one lower by over 0.1 eV for 29 (18%), by 1.12 eV at most, and only a higher one for 25. It found one for 1 of the 2 that had none.", "In 14 random cases with no spin in the narrower cells, VASP's r²SCAN+rVV10 gave the saddles' heights over their two ends within 0.008 eV of this program's on average (1.0% of their mean size), and 0.04 eV at worst."], "outcome": "On the lowest proposed path DFT couldn't converge this step's saddle, so the barrier is only an estimate, which may be too high or too low. The top is no stationary point: DFT relaxed it with its reacting coordinates held where PET-MAD's path was highest, and with springs on any other bond within the adsorbate that was about to part. Its distances from the slab were held too, as a first relaxation slid away from that point or was otherwise unsound. ", "top_above_the_reactants_eV": {"clean": {"rev-vdW-DF2": 0.27, "r²SCAN+rVV10": 0.1, "optB88-vdW": 0.43, "RPBE": 0.84}}, "top_above_the_free_molecule_eV": {"clean": {"rev-vdW-DF2": -0.29, "r²SCAN+rVV10": -0.52, "optB88-vdW": -0.26, "RPBE": 1.13}}, "in_rev-vdW-DF2": {"apart": {"Co(CH2CHCH2)(CO)3*": "it lies clear of the slab"}, "at_the_top": {"bonds_to_the_slab_Å": {"C7–Si(s)": [1.92]}, "own_bonds_Å": {"Co1–C2": 2.09, "Co1–C5": 2.17, "C2–C5": 1.4, "C5–C7": 1.5, "Co1–C10": 1.74, "C10–O11": 1.16, "Co1–C12": 1.77, "C12–O13": 1.16, "Co1–C14": 1.75, "C14–O15": 1.17}, "bader_charge_e": -1.06, "bader_charges_e": {"Co1": 0.6, "C2": -0.11, "C5": -0.1, "C7": -0.59, "C10": 0.92, "O11": -1.14, "C12": 0.81, "O13": -1.16, "C14": 0.81, "O15": -1.17}, "work_function_eV": {"the_layer_alone": 3.52, "with_it": 4.05}, "wavenumbers_cm-1": "23i 42 47 57 66 81 95 100 124 147 185 258 298 346 356 403 407 431 457 510 541 544 571 574 591 679 733 873 900 924 1019 1099 1147 1229 1361 1388 1481 1887 1913 1980 2881 2972 3009 3018 3098", "to_the_nearest_spectators_Å": ["O15–H(l) 2.29", "O13–H(l) 2.33", "C12–H(l) 2.58"]}}, "notes": ["The two faces' tops are bound in unlike ways, so their difference includes a change of path.", "In RPBE the reactant lies above the free molecule at this structure, so barriers and rates from that state mean little there."], "doubts": ["The barrier to getting through the layer from the gas has no estimate here, and may be what limits this step."], "notes_on_the_results": {"doubts": ["Another path has a saddle in rev-vdW-DF2, at +0.85 eV from this top."]}, "run_times": ["a search for a fragment's layers with the learned potential PET-MAD (234 atoms): 5,157 s on 16 vCPUs (AMD EPYC).", "anneals by molecular dynamics, and relaxations with a learned potential, and not DFT (180 atoms): 103 s on one shared H100.", "relaxations with a learned potential, and not DFT (180 atoms): 1 s on one shared H100.", "rev-vdW-DF2 relaxation of a slab in our DFT code, 4 runs (180 atoms): 101 to 228 s each on 16 vCPUs (AMD EPYC, Intel Xeon).", "rev-vdW-DF2 single point on a slab in our DFT code, with a search for lower electronic states, 4 runs (180 to 195 atoms): 62 to 1,088 s each on 16 vCPUs (AMD EPYC, Intel Xeon).", "a search for a fragment's poses with the learned potential PET-MAD (159 atoms): 2,189 s on 16 vCPUs (AMD EPYC).", "a search for a step's saddles with the learned potential PET-MAD, 2 runs (159 to 195 atoms): 3,813 to 7,128 s each on 16 vCPUs (AMD EPYC).", "a search for a fragment's poses among spectators with the learned potential PET-MAD (195 atoms): 994 s on 16 vCPUs (Intel Xeon).", "rev-vdW-DF2 search for a saddle and its ends in our DFT code, with the learned potential PET-MAD choosing the steps, 2 runs (195 atoms): 3,908 to 8,224 s each on 16 vCPUs (AMD EPYC, Intel Xeon).", "r²SCAN+rVV10 single point on a slab in our DFT code, with a search for lower electronic states, 2 runs (180 to 195 atoms): 347 to 621 s each on 16 vCPUs (AMD EPYC, Intel Xeon).", "optB88-vdW single point on a slab in our DFT code, with a search for lower electronic states, 2 runs (180 to 195 atoms): 111 to 307 s each on 16 vCPUs (AMD EPYC, Intel Xeon).", "RPBE single point on a slab in our DFT code, with a search for lower electronic states, 2 runs (180 to 195 atoms): 82 to 104 s each on 16 vCPUs (AMD EPYC).", "rev-vdW-DF2 relaxation of a held top in our DFT code, with the learned potential PET-MAD choosing the steps (195 atoms): 230 s on 16 vCPUs (AMD EPYC).", "rev-vdW-DF2 force constants of an adsorbate by finite differences in our DFT code, 3 runs (195 atoms): 1,394 to 2,117 s each on 16 vCPUs (Intel Xeon)."]}